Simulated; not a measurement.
{"formula": "Ba3Sn2O7", "space_group": "Cmmm", "property": "band gap", "method": {"name": "HSE06, without phonons or spin–orbit coupling, but for the values that name the coupling", "program": "dft", "known_error": "In our tests on 31 oxides and halides of Zn, Cd, Ga, In, Ge, Sn or Sb, HSE06's gap was nearly always narrower than the measured one, by 0.55 eV on average."}, "notes": ["The change that spin–orbit coupling makes to the gap is from HSE06 made self-consistent with it.", "Coordinates of k are in the reciprocal axes of the conventional cell."], "caution": "The crystal's structure or ground state is in some doubt; see the notes after the results.", "values": {"band_gap_eV": 3.52, "gap_type": "indirect", "valence_top_at": "zone-boundary point k = (0.5, 0.5, 0.5)", "conduction_bottom_at": "Γ", "least_direct_gap_eV": 3.66, "least_direct_gap_at": "Γ", "band_gap_with_spin_orbit_eV": 3.52, "least_direct_gap_with_spin_orbit_eV": 3.65}, "structure": {"cell": {"a": 4.158, "b": 21.885, "c": 4.052}, "sites": [["Ba", "2a", 0, 0, 0], ["Ba", "4i", 0, 0.1825, 0], ["Sn", "4j", 0, 0.4049, 0.5], ["O", "2c", 0.5, 0, 0.5], ["O", "4i", 0, 0.4058, 0], ["O", "4j", 0, 0.0937, 0.5], ["O", "4j", 0, 0.3114, 0.5]], "relaxed_in": "r²SCAN+rVV10", "starting_structure": "a calculated one from the Alexandria database"}, "ground_state": {"method": "r²SCAN+rVV10", "program": "dft", "energy_above_hull_meV_per_atom": 81, "band_gap_eV": 2.59, "band_gap_with_spin_orbit_eV": 2.59, "magnetic_order": "none"}, "notes_on_the_results": {"notes": ["The remaining notes are on the crystal's structure and ground state.", "The crystal lies 81 meV per atom above another structure of this formula, one from the Materials Project in space group I4/mmm."]}, "run_times": {"this_property": ["HSE06 single point with band energies, 2 runs (12 atoms): 12 s (20 k-points, bands at 1 k-point) and 23 s (60 k-points, bands at 3 k-points) on 16 vCPUs (AMD EPYC).", "HSE06+SOC single point with band energies (12 atoms, 20 k-points, bands at 1 k-point): 66 s on 16 vCPUs (AMD EPYC).", "Together these used 27 vCPU-minutes."]}}